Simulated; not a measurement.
{"stack_from_the_bottom_up": "Ir(111) | about 3 S atoms per nm² | Ir(111)", "subject": "The electrical resistance and the adhesion of a join that holds foreign atoms, such as an etch, a precursor or the air leaves, as at the floor of a via in a chip's wiring.", "series": ["Conductors on both sides of about 3 S atoms per nm² (what changes is the conductor)", "S between two crystals of Ir(111) (what changes is its amount)", "About 3 foreign atoms per nm² between two crystals of Ir(111) (what changes is their element)"], "method": {"structure": "Plane-wave PAW r²SCAN in our DFT code, at 0 K, with a smooth cutoff centred on 570 eV and no spin–orbit coupling. The slab has 89 atoms and 58 Å², with vacuum beyond it and a dipole correction. Its crystals share one plane lattice, at which each bulk was relaxed along the normal. Each lead's outer planes keep that bulk's spacing, and the upper ones move as one block. The rest was relaxed with 12 k-points in the plane and 0.2 eV of Gaussian smearing, without spin.", "search": "The learned potentials PET-MAD-XS and PET-MAD proposed forms, in 1,260 relaxations and short anneals. Those varied each crystal's translation and twin, the foreign atoms' places, and the number of each lead's atoms at its face (by whole formula units), which come from or go to its bulk. 4 of 4 independent searches ended within 0.01 J/m² of PET-MAD's lowest. r²SCAN relaxed 14 forms, and the lowest that kept both leads' crystals whole is given, whose start PET-MAD had put 0.02 J/m² over its own. The faces, their orientation and the repeat were chosen, and the foreign atoms were kept at the join and from forming a gas's molecules, so their loss wasn't tried.", "resistance": "Landauer transmission at zero bias between two semi-infinite perfect crystals, from plane-wave PAW DFT in our DFT code, in r²SCAN, PBEsol, LAK (the meta-GGA of Lebeda, Aschebrock and Kümmel) and PBEsol+SOC (with spin–orbit coupling), all on one structure. The junction's potential comes from a slab of 179 atoms, with about 15 Å or more of each crystal, k-points that span 38 Å or more, a Gaussian smearing of 0.1 eV and no search for lower electronic states. Each crystal's potential comes from a bulk run of its own. The plane waves fade out smoothly around 570 eV in r²SCAN, 330 eV in PBEsol, 570 eV in LAK and 330 eV in PBEsol+SOC. The conductance per area, G, is averaged over the electrons' energies at 300 K, with the atoms at rest, and is summed over 100 inequivalent k-points in r²SCAN, on a fixed mesh of 14×14. With G₁ and G₂ the perfect crystals' ballistic conductances, the specific resistance is 1/G − (1/G₁ + 1/G₂)/2, a formula that takes the arriving electrons' directions to be randomised. 1 fΩ m² is 10⁻¹⁵ Ω m².", "adhesion": "The work of separation is the least that was found for a cut at the join, with the foreign atoms free to take any place on either face, so a fast crack may need more. The leads' atoms only relax after each such move, though that can rebuild a face. None comes from or goes to the bulk on parting, so the faces keep any vacancies of the join. The potentials relaxed 1,052 partings, and r²SCAN their best 6. Those came from two independent searches, whose works differed by 0.05 J/m² (1.5%). They tried other places for the foreign atoms only in cuts that ran among them or within about a plane of the nearest, though then from any depth, and only relaxed the other cuts. Each half keeps the stack's plane lattice, and was shaken and relaxed by r²SCAN, with no other search for reconstructions. The energies are single points with 28 k-points and 0.15 eV of smearing, extrapolated to none, each with a search for lower electronic states, which tries other magnetic orders in r²SCAN only. PBEsol and RPBE use r²SCAN's structures, scaled evenly to their own mean volume of the two leads."}, "checks_and_errors": {"resistance": "This method missed its lab check. On sharp joins of 27 pairs of elemental metals, the main method differed from the resistances measured in cold, mostly sputtered multilayers by a factor of 1.8 on average, with 16 too high, and several off by over threefold. A magnet counted by a quarter of the sum of its two spins' resistances. Without the 4 pairs that mix most in those samples the mean factor was 1.6. Where two pairs' measurements differ by over 75%, it ordered them rightly 83% of the time. Through a layer of h-BN it was many orders of magnitude under the one measurement, whose transferred sheet may not have been in clean contact. We found no usable measurement for a conducting liner, a residue or a compound's join. As a second code, SIESTA with TBtrans repeated 88 of our smaller junctions in PBEsol, on the same structures and by the same formula. Of those, 53 had a liner or residue, and 81 were drawn at random. It gave no result on 2 more. It hadn't finished 2 more. Our DFT code's whole resistance differed from SIESTA's by a median 1.9%, and by at most 17%.", "adhesion": "Works of adhesion missed our lab check, on 12 similar pairs, nearly all with Cu. Clean cells at 0 K differed from the measurements, most of which were made hot, by 99% of their size on average (10 too high).", "our_tests_of_these_stacks": "In 12 stacks, longer leads with refined k-points moved the resistance by under 4%, but by 9% through graphene. In eight, denser k-points moved the work by under 1%. The structure is far less sure. Nearly tied forms have differed twofold in resistance. In ten such joins a repeat of 1.6 to 2 times the area, with nearly the same amount, changed the resistance by a median 11% and by up to 33%. It changed the work by a median 11% and by up to 43%, except that the weakest join's doubled. Those changes include any misses of the searches. In 12 drawn at random, a search of twice the effort from another seed ended over 0.01 J/m² lower twice and higher twice, by up to 0.09 J/m² (about 4% of a typical work). ", "limits": "A join with foreign atoms is in the lowest form that was found with the conductors' faces free to rearrange, and not as a process would leave it. Leads of one conductor are aligned or twinned, so their clean join has no ordinary grain boundary and little or no resistance, whereas two conductors' has its own. The repeat is too small for wide islands. Semilocal functionals can make an oxide or a halide conduct too well."}, "layers_in_r²SCAN": {"lower Ir": {"crystal": "fcc", "surface_cells": 9, "principal_strains_in_the_plane_percent": [0.0, 0.0], "strain_along_the_normal_percent": 0.0}, "S": {"atoms": {"S": 2}, "atoms_per_nm2": 3.5, "range_of_their_heights_A": 0.0}, "upper Ir": {"crystal": "fcc", "surface_cells": 9, "principal_strains_in_the_plane_percent": [0.0, 0.0], "strain_along_the_normal_percent": 0.0, "least_angle_between_its_closest_rows_and_those_of_the_crystal_below_deg": 0, "orientation": "the lower lead's, turned by 180° about the normal"}, "the_conductor's_atoms_at_the_join_beyond_two_perfect_faces": -3}, "resistance": {"by_method": {"r²SCAN": {"specific_resistance_fOhm_m2": 0.493, "conductance_per_fOhm_m2": 0.9798, "perfect_crystal's_ballistic_conductance_per_fOhm_m2": 1.9, "percent_of_channels_reflected": 48.3, "change_in_the_resistance_on_every_other_k_point_percent": 1.7}, "PBEsol": {"specific_resistance_fOhm_m2": 0.481, "conductance_per_fOhm_m2": 0.9917, "perfect_crystal's_ballistic_conductance_per_fOhm_m2": 1.9, "percent_of_channels_reflected": 47.7, "change_in_the_resistance_on_every_other_k_point_percent": 1.5}, "LAK": {"specific_resistance_fOhm_m2": 0.514, "conductance_per_fOhm_m2": 0.9507, "perfect_crystal's_ballistic_conductance_per_fOhm_m2": 1.86, "percent_of_channels_reflected": 48.9, "change_in_the_resistance_on_every_other_k_point_percent": 2.0}, "PBEsol+SOC": {"specific_resistance_fOhm_m2": 0.535, "conductance_per_fOhm_m2": 0.9196, "perfect_crystal's_ballistic_conductance_per_fOhm_m2": 1.81, "percent_of_channels_reflected": 49.2, "change_in_the_resistance_on_every_other_k_point_percent": 0.8}}, "range_across_methods_as_percent_of_their_mean": 10.7, "what_it_adds_to_a_via_of_10_by_10_nm_in_r²SCAN_ohm": 4.93}, "adhesion": {"the weakest cut": {"work_of_separation_J_m2": {"r²SCAN": 3.39, "PBEsol": 3.77, "RPBE": 2.56}, "S_atoms_on_each_half": {"lower": 0, "upper": 2}, "outer_layers_of_each_relaxed_half_ending_at_its_face": {"lower": "9 Ir / 9 Ir", "upper": "9 Ir / 6 Ir / 2 S"}, "work_functions_of_the_parted_faces_in_r²SCAN_eV": {"lower half": 5.54, "upper half": 5.12}}}, "other_low_forms": [{"upper_lead's_orientation": "turned by 180° about the normal from the given form's", "r²SCAN_energy_over_the_given_form_J_m2": 0.016, "the_conductor's_atoms_at_the_join_beyond_two_perfect_faces": -2, "r²SCAN_specific_resistance_fOhm_m2": 0.31}, {"upper_lead's_orientation": "turned by 180° about the normal from the given form's", "r²SCAN_energy_over_the_given_form_J_m2": 0.045, "the_conductor's_atoms_at_the_join_beyond_two_perfect_faces": -2, "r²SCAN_specific_resistance_fOhm_m2": 0.315}], "with_copper_for_comparison": {"Cu(111) | about 3 S atoms per nm² | Cu(111)": {"specific_resistance_fOhm_m2": {"r²SCAN": 0.377, "PBEsol": 0.358, "LAK": 0.395}, "work_of_separation_J_m2": {"r²SCAN": 2.39, "PBEsol": 2.62, "RPBE": 1.65}}}, "bonds_and_charges_in_r²SCAN": {"S": {"its_atoms": {"S": {"atoms": 2, "mean_bader_charge_e": -0.24}}, "their_neighbours": {"S-S": {"shortest_A": 3.64}, "S-Ir": {"shortest_A": 2.29, "within_2.95_A": {"for_each_atom": 7.0, "mean_A": 2.51}}}, "the_leads'_atoms_that_it_touches_beyond_that_range": {"Ir": {"atoms": 13, "mean_bader_charge_e": 0.04}}}, "the leads' deeper relaxed planes": {"lower Ir": {"Ir": {"atoms": 14, "mean_bader_charge_e": 0.0}}, "upper Ir": {"Ir": {"atoms": 18, "mean_bader_charge_e": 0.0}}}, "net_bader_charge_e_per_nm2": {"S": -0.8}}, "notes": ["From the bottom up, the repeat's layers of atoms around the S are 9 Ir / 6 Ir + 2 S / 9 Ir, with 2.2 and 2.2 Å between their mean heights. The plane there that the fewest bonds between the leads' atoms cross has 67% as many as in the lower crystal, counting a bond as fading from 2.8 to 3.13 Å.", "On parting, 2 Ir of the leads moved by over 1 Å (up to 2.7), and the work includes whatever that rebuilding gains.", "r²SCAN found moments of up to 0.7 μB in the upper half, counting the slab's far faces.", "RPBE found moments of up to 0.2 μB in the upper half, counting the slab's far faces."], "structure": {"about": "The relaxed slab. Its first 18 atoms and its next 18 are perfect crystal, which the lower and the upper lead continue.", "cell_A": [[8.1564, 0.0, 0.0], [-4.0782, 7.0637, 0.0], [0.0, 0.0, 34.0]], "atoms_A": [["Ir", 2.719, 3.139, 8.72], ["Ir", 1.359, 5.494, 8.72], ["Ir", 4.078, 0.785, 8.72], ["Ir", 5.438, 3.139, 8.72], ["Ir", 4.078, 5.494, 8.72], ["Ir", 6.797, 0.785, 8.72], ["Ir", 0.0, 3.139, 8.72], ["Ir", -1.359, 5.494, 8.72], ["Ir", 1.359, 0.785, 8.72], ["Ir", 1.359, 3.924, 6.5], ["Ir", 0.0, 6.279, 6.5], ["Ir", 2.719, 1.57, 6.5], ["Ir", 4.078, 3.924, 6.5], ["Ir", 2.719, 6.279, 6.5], ["Ir", 5.438, 1.57, 6.5], ["Ir", -1.359, 3.924, 6.5], ["Ir", -2.719, 6.279, 6.5], ["Ir", 0.0, 1.57, 6.5], ["Ir", 4.08, 3.925, 24.198], ["Ir", 5.44, 1.571, 24.198], ["Ir", 2.721, 6.28, 24.198], ["Ir", 1.362, 3.925, 24.198], ["Ir", 2.721, 1.571, 24.198], ["Ir", 0.002, 6.28, 24.198], ["Ir", -1.357, 3.925, 24.198], ["Ir", 0.002, 1.571, 24.198], ["Ir", -2.717, 6.28, 24.198], ["Ir", 2.721, 4.71, 26.418], ["Ir", 4.08, 2.355, 26.418], ["Ir", 5.44, 0.001, 26.418], ["Ir", 0.002, 4.71, 26.418], ["Ir", 1.362, 2.355, 26.418], ["Ir", 2.721, 0.001, 26.418], ["Ir", -2.717, 4.71, 26.418], ["Ir", -1.357, 2.355, 26.418], ["Ir", 0.002, 0.001, 26.418], ["Ir", 6.674, 0.737, 15.35], ["Ir", 5.334, 3.056, 15.35], ["Ir", 4.061, 5.484, 15.35], ["Ir", 2.698, 3.123, 15.352], ["Ir", -1.536, 6.962, 15.352], ["Ir", 1.335, 5.484, 15.352], ["Ir", 5.457, 1.581, 13.161], ["Ir", 4.11, 3.933, 13.143], ["Ir", 2.742, 6.302, 13.143], ["Ir", 0.049, 1.607, 13.249], ["Ir", -1.303, 3.949, 13.249], ["Ir", -2.723, 6.276, 13.091], ["Ir", 2.77, 1.557, 13.107], ["Ir", 1.391, 3.942, 13.102], ["Ir", 0.014, 6.329, 13.107], ["Ir", 4.088, 2.36, 10.915], ["Ir", 2.727, 4.714, 10.907], ["Ir", 5.447, 0.006, 10.915], ["Ir", -1.353, 2.358, 10.944], ["Ir", -2.714, 4.703, 10.906], ["Ir", -0.003, 0.007, 10.906], ["Ir", 1.359, 2.359, 10.924], ["Ir", 0.004, 4.706, 10.924], ["Ir", 2.712, -0.004, 10.905], ["Ir", 0.047, 1.607, 17.449], ["Ir", -2.724, 6.276, 17.607], ["Ir", -1.303, 3.946, 17.449], ["Ir", 5.452, 1.578, 17.53], ["Ir", 2.739, 6.301, 17.554], ["Ir", 4.108, 3.93, 17.554], ["Ir", 2.767, 1.554, 17.592], ["Ir", 0.011, 6.328, 17.592], ["Ir", 1.388, 3.94, 17.592], ["Ir", -1.355, 2.357, 19.741], ["Ir", -0.005, 0.012, 19.783], ["Ir", -2.711, 4.699, 19.783], ["Ir", 4.085, 2.36, 19.777], ["Ir", 5.446, 0.002, 19.777], ["Ir", 2.726, 4.713, 19.78], ["Ir", 1.359, 2.356, 19.766], ["Ir", 2.712, -0.004, 19.791], ["Ir", 0.001, 4.708, 19.766], ["Ir", 5.432, 3.136, 21.996], ["Ir", 6.791, 0.781, 21.996], ["Ir", 4.074, 5.491, 21.98], ["Ir", 2.713, 3.135, 22.01], ["Ir", 4.08, 0.786, 22.008], ["Ir", 1.353, 5.491, 22.01], ["Ir", -0.004, 3.137, 21.971], ["Ir", 1.359, 0.784, 22.009], ["Ir", -1.36, 5.493, 22.009], ["S", -0.844, 4.751, 15.348], ["S", 0.974, 1.603, 15.348]]}, "run_times": ["r²SCAN relaxation of a bulk crystal, in our DFT code (1 atoms): 6 s on 8 vCPUs (AMD EPYC).", "r²SCAN relaxation of the bulk crystals on their common plane lattice, in our DFT code (1 atoms): 10 s on 8 vCPUs (AMD EPYC).", "search for the stack's forms with the learned potentials PET-MAD-XS and PET-MAD, 4 runs (90 atoms): 1,249 to 1,603 s each on 16 vCPUs (Intel Xeon).", "r²SCAN relaxation of the stack, in our DFT code, 14 runs (88 to 91 atoms): 413 to 1,299 s each on 16 vCPUs (AMD EPYC, Intel Xeon).", "r²SCAN single point of a strained bulk crystal, in our DFT code (1 atoms): 11 s on 8 vCPUs (AMD EPYC).", "r²SCAN single point, in our DFT code, 4 runs (36 to 89 atoms): 1,106 to 2,176 s each on 16 vCPUs (AMD EPYC, AMD EPYC 9755, Intel Xeon 6975P-C).", "r²SCAN single point, in our DFT code, in which at least one calculation stopped for want of memory, 2 runs: 1,577 to 2,769 s each on 16 vCPUs (Intel Xeon).", "r²SCAN single point, in our DFT code (90 atoms): 70 s on one H100.", "r²SCAN single point, in our DFT code (90 atoms): 2,529 s on 32 vCPUs (Intel Xeon).", "search for the weakest cut with the learned potentials PET-MAD-XS and PET-MAD, 2 runs (89 atoms): 150 to 276 s each on 16 vCPUs (AMD EPYC, Intel Xeon).", "r²SCAN relaxation of one of the parted halves, in our DFT code, 13 runs (36 to 53 atoms): 89 to 611 s each on 16 vCPUs (AMD EPYC, Intel Xeon, Intel Xeon 6975P-C).", "PBEsol relaxation of a bulk crystal, in our DFT code (1 atoms): 5 s on 8 vCPUs (AMD EPYC).", "PBEsol single point, in our DFT code, 3 runs (36 to 89 atoms): 449 to 2,559 s each on 16 vCPUs (AMD EPYC 9755, Intel Xeon).", "RPBE relaxation of a bulk crystal, in our DFT code (1 atoms): 5 s on 8 vCPUs (AMD EPYC).", "RPBE single point, in our DFT code, 3 runs (36 to 89 atoms): 581 to 1,713 s each on 16 vCPUs (AMD EPYC 9755, Intel Xeon).", "r²SCAN transmission in our DFT code, 3 runs (179 to 180 atoms): 107 to 116 s each on one H100.", "PBEsol transmission in our DFT code (179 atoms): 78 s on one H100.", "LAK transmission in our DFT code (179 atoms): 121 s on one H100.", "PBEsol+SOC transmission in our DFT code (179 atoms): 403 s on one H100."]}